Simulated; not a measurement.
{"material": "amorphous SiO₂/largely crystalline HfO₂ with an oxide layer of Li, at 10.9×10¹⁴ cations/cm²", "family": "thinner and thicker dipole layers between amorphous silica and largely crystalline hafnia", "design": {"dopant": "Li", "codopant": null, "share": 50, "cations": 12}, "added_cations_1e14_per_cm2": {"Li": 10.88}, "method": "Learned potentials made this structure. NEP89 quenched the two films, and PET-MAD relaxed them, and then, with every mass set to 25 u, melted the middle of the stack at 5000 K, held it at 3200 K for 4.5 ps, cooled it to 1400 K in 9 ps and then to 100 K, and relaxed it. r²SCAN at 500 eV (PAW, Γ point, dipole correction) then relaxed it for up to 12 steps, towards 0.12 eV/Å. Atoms tagged 0 stayed where the potentials put them, and those tagged 2 moved as one body. The undoped stacks' and crystalline oxides' values were calculated beforehand in the DFT code, with the same PAW files. A threshold shift is the vacuum step of a blank, which is the same stack with a layer of HfO₂, less this stack's. The blank's layer has as many cations as this one. What HSE06 adds to the blank is taken from a blank with eight. No cell was tested for whether bonds still join the silica to the hafnia.", "check_against_measurements": "At this dose the method failed its check. With La, Al and Y, mean shifts from the blank were 0.37 V off, where predicting no shift gives 0.29, though the three came out in the measured order. From the stack with no layer, which wasn't the check's zero, they were 0.20 V off. The measured values were interpolated or scaled from other doses, and the other elements and quantities are unchecked at this one. No measured shift was compared for Li.", "limits": "There is no silicon channel, gate metal or fixed charge, and the layer was put at the interface by hand. The potentials have no explicit long-range electrostatics. PET-MAD's energies favour large dipoles more than r²SCAN's do, so it probably exaggerates differences between layers. The slab's free faces can set its gap. The melt's height is fixed by an assumed volume for each oxide, which the added thickness mostly repeats.", "note": "This is one small glass. Its step scatters from glass to glass by 0.6 to 1.2 V, depending on the layer, so only the mean of many is a prediction. A state's shares are as the DFT code divides it among the atoms, and another division would give other shares.", "zero_of_the_shifts": "The blank only adds HfO₂ to HfO₂, which should shift nothing, yet its vacuum step lies 0.41 ± 0.05 V from that of the stack with no layer, for an unknown cause. So the zero of these shifts is unsure by about that much, and those from the blank were mostly more negative than the measured ones.", "threshold_shift_of_all_cells_V": {"mean": -1.073, "standard_error": 0.085, "cells": 125, "mean_from_the_stack_with_no_layer": -0.671}, "r2SCAN": {"vacuum_step_hafnia_less_silica_eV": -0.5, "slab_gap_eV": 4.372, "highest_filled_state_shares": {"Si": 0.03, "O": 0.93, "Hf": 0.0, "Li": 0.04}, "lowest_empty_state_shares": {"Si": 0.01, "O": 0.4, "Hf": 0.57, "Li": 0.01}, "threshold_shift_V": -1.254, "largest_force_left_eV_per_angstrom": 0.402, "dopants": {"Li": {"effective_coordination_number": 3.02, "oxygen_bond_angstrom": 1.927, "share_of_its_oxygens_on_Si": 0.72, "share_of_its_oxygens_on_Hf": 0.48}}, "Si_O_Si_bridges": 39, "oxygens_on_one_Si": 20, "O_O_bonds": 0}, "structure_from_the_learned_potentials": {"cell_angstrom": [10.5, 10.5, 28.0], "elements": "Si O O O O O O O O O Si O Si O O Si Si Si O O O O Si O O O O O Si O O Si O O O Si Si O O O O O O O O Si O Si O O Si Si Si O Si Si Si Si O O Si O O Si O O O Si O O Si O O O Hf Hf Hf O O Hf Hf O O O O Hf O O O Hf O O Hf O O O Hf O O Hf Hf Hf O Hf O O O O Hf O Hf O O O Hf Hf O O O O Hf O Hf O Hf O O O O Hf O O O O O O O Hf O O O O Hf Hf Li O O Li Li O O O Li Li Li Li Li Li Li Li O Li", "tags": "101111111000101100001001001001001111110001001000101111111000110011000111211211111111222211121212121221211221222221112122212122121222112111211222111111111111111111", "positions_angstrom": [[7.774, 4.247, 15.499], [1.604, 3.578, 8.785], [8.947, 1.844, 9.584], [0.426, 0.227, 11.284], [7.202, 5.269, 14.324], [8.558, 9.847, 10.105], [0.294, 1.294, 13.756], [5.65, 2.396, 14.701], [5.284, 8.646, 10.78], [5.848, 6.997, 9.148], [1.526, 3.075, 7.252], [8.261, 9.441, 5.521], [0.777, 1.505, 12.199], [1.726, 1.472, 7.187], [5.227, 7.004, 14.897], [9.157, 7.949, 15.178], [8.939, 3.014, 6.167], [4.393, 4.19, 7.194], [9.164, 0.213, 7.644], [5.529, 4.785, 6.136], [3.729, 0.312, 10.568], [5.599, 0.946, 6.349], [9.341, 0.075, 6.026], [7.72, 7.861, 14.452], [7.541, 5.536, 7.705], [2.897, 3.779, 6.588], [5.138, 1.461, 12.355], [0.413, 10.182, 5.764], [8.28, 0.438, 8.964], [9.761, 9.467, 15.155], [4.138, 5.215, 8.427], [7.196, 8.347, 6.153], [9.652, 4.519, 10.0], [6.455, 7.162, 12.44], [0.243, 8.371, 10.23], [9.879, 9.47, 11.083], [1.405, 8.171, 9.063], [1.379, 4.431, 16.788], [1.435, 9.415, 8.004], [3.192, 10.084, 6.116], [8.231, 4.339, 5.464], [9.299, 8.956, 12.445], [5.116, 2.912, 7.89], [6.744, 0.899, 8.679], [7.847, 6.89, 10.236], [7.1, 5.345, 6.145], [7.702, 2.66, 7.191], [7.386, 6.855, 8.649], [2.907, 8.357, 9.746], [7.171, 6.848, 5.465], [9.139, 3.116, 10.614], [4.126, 4.713, 10.16], [3.824, 1.69, 11.38], [7.807, 3.165, 11.496], [4.154, 9.404, 9.829], [6.56, 6.79, 14.009], [6.044, 7.069, 10.784], [1.708, 10.411, 6.748], [7.702, 8.119, 7.682], [9.097, 1.572, 5.375], [5.736, 1.031, 13.843], [10.221, 6.752, 15.071], [4.488, 10.1, 8.345], [6.295, 1.896, 7.488], [1.056, 6.727, 8.487], [4.354, 3.048, 10.545], [5.653, 8.899, 6.171], [4.717, 10.113, 6.736], [10.487, 3.394, 6.678], [2.691, 5.088, 10.75], [2.592, 4.086, 15.623], [5.258, 5.552, 10.984], [4.756, 6.126, 22.625], [1.222, 6.047, 18.854], [5.062, 6.23, 17.232], [6.195, 9.629, 21.098], [8.977, 0.956, 14.641], [3.504, 9.765, 17.57], [4.96, 10.316, 14.542], [7.651, 1.011, 18.433], [2.428, 7.813, 18.436], [2.414, 4.968, 14.346], [6.433, 2.76, 18.976], [8.895, 4.754, 16.545], [2.314, 6.128, 22.573], [0.944, 2.628, 21.093], [10.006, 9.628, 22.624], [5.08, 0.879, 20.807], [3.706, 2.456, 18.25], [5.025, 2.578, 16.622], [8.994, 6.099, 18.698], [10.329, 7.878, 20.81], [4.063, 8.876, 15.605], [5.081, 7.877, 20.811], [2.405, 9.118, 14.828], [10.33, 4.379, 20.809], [10.305, 9.739, 17.254], [2.314, 2.628, 22.566], [6.438, 6.064, 18.822], [8.86, 4.376, 22.202], [6.197, 2.628, 21.103], [7.828, 4.302, 18.547], [10.006, 6.127, 22.624], [7.58, 7.973, 18.5], [3.763, 6.06, 18.795], [5.08, 4.377, 20.81], [2.356, 0.876, 20.611], [8.859, 0.808, 16.614], [0.945, 6.129, 21.098], [2.314, 9.632, 22.571], [3.608, 4.376, 22.199], [7.565, 2.631, 22.58], [7.608, 4.373, 20.618], [6.086, 0.988, 17.114], [2.6, 4.297, 18.54], [10.324, 6.13, 17.207], [7.608, 0.883, 20.618], [1.296, 2.668, 18.991], [7.607, 7.878, 20.617], [4.755, 9.627, 22.622], [3.608, 0.876, 22.196], [8.318, 2.941, 14.74], [6.194, 6.127, 21.1], [7.298, 0.524, 13.641], [3.609, 7.876, 22.2], [7.565, 9.631, 22.571], [6.518, 9.679, 19.084], [2.358, 4.379, 20.612], [1.264, 9.618, 18.975], [8.859, 7.877, 22.201], [10.008, 2.626, 22.622], [10.329, 0.877, 20.806], [8.922, 9.701, 18.64], [3.022, 2.508, 15.595], [4.755, 2.625, 22.625], [3.375, 7.267, 16.712], [1.048, 0.814, 16.974], [2.388, 0.888, 18.459], [7.565, 6.129, 22.573], [8.83, 7.818, 16.821], [8.92, 2.666, 18.493], [2.357, 7.877, 20.616], [0.945, 9.628, 21.097], [8.86, 0.877, 22.201], [5.338, 9.897, 17.82], [6.529, 4.179, 16.649], [2.393, 1.899, 12.137], [0.024, 2.489, 17.562], [7.266, 3.657, 13.085], [0.866, 7.926, 17.147], [10.497, 2.778, 11.576], [5.975, 8.039, 17.208], [2.712, 5.232, 12.611], [9.604, 6.37, 10.589], [7.529, 9.052, 12.732], [10.481, 5.013, 8.432], [6.39, 2.258, 10.845], [1.127, 3.966, 10.472], [1.914, 0.792, 15.052], [2.261, 5.454, 8.82], [3.901, 4.534, 16.664], [1.526, 7.439, 14.944]]}, "structure_after_r2SCAN": {"cell_angstrom": [10.5, 10.5, 28.0], "elements": "Si O O O O O O O O O Si O Si O O Si Si Si O O O O Si O O O O O Si O O Si O O O Si Si O O O O O O O O Si O Si O O Si Si Si O Si Si Si Si O O Si O O Si O O O Si O O Si O O O Hf Hf Hf O O Hf Hf O O O O Hf O O O Hf O O Hf O O O Hf O O Hf Hf Hf O Hf O O O O Hf O Hf O O O Hf Hf O O O O Hf O Hf O Hf O O O O Hf O O O O O O O Hf O O O O Hf Hf Li O O Li Li O O O Li Li Li Li Li Li Li Li O Li", "tags": "101111111000101100001001001001001111110001001000101111111000110011000111211211111111222211121212121221211221222221112122212122121222112111211222111111111111111111", "positions_angstrom": [[7.968, 4.819, 15.174], [1.604, 3.578, 8.785], [8.925, 1.876, 9.52], [0.389, 0.357, 11.373], [7.389, 5.81, 14.01], [8.573, 9.924, 10.21], [0.396, 1.843, 13.626], [5.81, 2.965, 14.182], [5.256, 8.797, 10.681], [5.848, 6.997, 9.148], [1.526, 3.075, 7.252], [8.261, 9.441, 5.521], [0.803, 1.762, 12.061], [1.726, 1.472, 7.187], [5.314, 7.455, 14.653], [9.344, 8.617, 14.479], [8.939, 3.014, 6.167], [4.393, 4.19, 7.194], [9.164, 0.213, 7.644], [5.529, 4.785, 6.136], [3.618, 0.461, 10.45], [5.599, 0.946, 6.349], [9.341, 0.075, 6.026], [7.723, 8.453, 14.251], [7.541, 5.536, 7.705], [2.897, 3.779, 6.588], [5.202, 1.62, 12.04], [0.413, 10.182, 5.764], [8.28, 0.438, 8.964], [9.897, 10.14, 14.737], [4.138, 5.215, 8.427], [7.196, 8.347, 6.153], [9.612, 4.618, 9.749], [6.545, 7.544, 12.266], [0.267, 8.465, 10.285], [9.936, 9.557, 11.146], [1.395, 8.215, 9.096], [1.556, 5.136, 16.351], [1.435, 9.415, 8.004], [3.192, 10.084, 6.116], [8.231, 4.339, 5.464], [9.389, 8.965, 12.529], [5.116, 2.912, 7.89], [6.744, 0.899, 8.679], [7.89, 6.966, 10.189], [7.1, 5.345, 6.145], [7.702, 2.66, 7.191], [7.386, 6.855, 8.649], [2.872, 8.426, 9.799], [7.171, 6.848, 5.465], [9.097, 3.245, 10.421], [4.085, 4.888, 10.128], [3.814, 1.866, 11.202], [7.757, 3.405, 11.282], [4.079, 9.521, 9.817], [6.681, 7.292, 13.839], [6.006, 7.243, 10.741], [1.708, 10.411, 6.748], [7.702, 8.119, 7.682], [9.097, 1.572, 5.375], [5.873, 1.476, 13.54], [10.335, 7.339, 14.587], [4.488, 10.1, 8.345], [6.295, 1.896, 7.488], [1.016, 6.784, 8.512], [4.333, 3.248, 10.421], [5.653, 8.899, 6.171], [4.717, 10.113, 6.736], [10.487, 3.394, 6.678], [2.636, 5.299, 10.628], [2.761, 4.864, 15.201], [5.115, 5.792, 11.08], [4.917, 6.771, 22.217], [1.341, 6.695, 18.438], [5.221, 6.842, 16.932], [6.356, 10.274, 20.69], [9.04, 1.552, 14.387], [3.596, 10.425, 17.05], [5.07, 10.887, 14.373], [7.75, 1.64, 18.061], [2.54, 8.419, 18.067], [2.579, 5.848, 13.988], [6.588, 3.397, 18.597], [9.099, 5.331, 16.182], [2.476, 6.773, 22.166], [1.106, 3.273, 20.685], [10.168, 10.272, 22.217], [5.241, 1.524, 20.399], [3.819, 3.076, 17.722], [5.15, 3.223, 16.126], [9.122, 6.798, 18.249], [10.49, 8.523, 20.402], [4.077, 9.33, 15.144], [5.242, 8.522, 20.404], [2.598, 9.29, 14.078], [10.492, 5.024, 20.401], [10.426, 10.314, 16.854], [2.476, 3.273, 22.158], [6.592, 6.652, 18.471], [9.022, 5.021, 21.794], [6.359, 3.272, 20.695], [8.0, 4.924, 18.171], [10.168, 6.772, 22.217], [7.789, 8.603, 18.059], [3.904, 6.644, 18.473], [5.242, 5.021, 20.403], [2.517, 1.52, 20.203], [8.976, 1.412, 16.322], [1.107, 6.774, 20.691], [2.476, 10.276, 22.164], [3.769, 5.02, 21.791], [7.727, 3.275, 22.173], [7.77, 5.018, 20.21], [6.237, 1.692, 16.673], [2.731, 4.93, 18.128], [10.44, 6.846, 16.733], [7.769, 1.528, 20.21], [1.457, 3.312, 18.581], [7.768, 8.522, 20.209], [4.917, 10.272, 22.214], [3.77, 1.521, 21.789], [8.442, 3.506, 14.395], [6.356, 6.771, 20.693], [7.424, 0.944, 13.335], [3.771, 8.521, 21.792], [7.726, 10.276, 22.164], [6.632, 10.349, 18.643], [2.519, 5.024, 20.204], [1.402, 10.249, 18.574], [9.021, 8.522, 21.793], [10.17, 3.271, 22.214], [10.49, 1.522, 20.399], [9.084, 10.279, 18.277], [3.164, 3.292, 15.028], [4.917, 3.27, 22.217], [3.534, 7.859, 16.429], [1.174, 1.457, 16.566], [2.537, 1.487, 18.026], [7.727, 6.774, 22.166], [9.064, 8.5, 16.345], [9.069, 3.289, 18.136], [2.519, 8.522, 20.208], [1.106, 10.273, 20.689], [9.022, 1.522, 21.793], [5.515, 10.501, 17.238], [6.705, 4.727, 16.271], [2.4, 2.13, 11.954], [0.151, 3.082, 17.198], [7.172, 4.072, 12.849], [1.06, 8.584, 16.711], [10.46, 2.936, 11.354], [6.177, 8.616, 16.829], [3.193, 5.985, 12.297], [9.618, 6.381, 10.466], [7.494, 9.472, 12.449], [10.464, 5.139, 8.237], [6.32, 2.547, 10.617], [1.102, 4.17, 10.422], [1.962, 1.855, 14.806], [2.232, 5.488, 8.729], [4.078, 5.19, 16.252], [1.69, 7.606, 14.179]]}, "run_times": ["melt and quench of 2 cells with the learned potential PET-MAD, 64 runs (162 atoms): 2,382 to 5,534 s each on 4 vCPUs (AMD EPYC, Intel Xeon).", "r²SCAN relaxation, 125 runs (162 atoms): 84 to 815 s each on 16 vCPUs (AMD EPYC, Intel Xeon).", "HSE06 single point, 4 runs (162 atoms): 413 to 590 s each on 16 vCPUs (AMD EPYC)."]}